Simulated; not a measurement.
{"series": "Displacing an atom A, bonded to 6 X, in crystals AX2 of the 2H structure, with the kick's direction fixed (about 3° off [1 1 −2 0], 46° from pointing at a bonded neighbour)", "what_changes": "the crystal", "about": "These values are gathered from the members' own records, and the series may have further members that aren't given here. A pair of members is compared in the methods that have both. The methods disagree on it if two put it in opposite orders, each by more than any stated margin, and it's otherwise too close to tell if one is within that margin. Signs are counted likewise. A percentage is null where the mean size is within the margin. Agreement between methods doesn't show that they're right.", "quantities": [{"quantity": "the threshold displacement energy for any lasting damage, in eV", "methods_and_checks": ["Molecular dynamics in r²SCAN, in VASP, from rest, in cells of about 140 to 200 atoms. The damage may be among any of the crystal's elements, and not only the struck one. In crystals of this sort these thresholds haven't been checked against measurements. In oxides, the same method's least thresholds for O came out 60% and 72% under two measured ones."], "members": [{"member": "Mo in MoS2", "note": "This direction was run again in a slightly larger cell of another shape. The first, which other directions use, repeats along the kick after only five metal atoms, and in MoS2 and WS2 kicks slid that whole endless row, which passed for damage. This is the bulk crystal, in which the next layer stops an atom that would leave a monolayer. At 42.8 eV a Mo–Mo distance fell to 1.58 Å, where these PAW files put two free atoms' energy 1.4 eV (3% of the kick) under that with all electrons. At 51.4 eV a Mo–Mo distance fell to 1.51 Å, where these PAW files put two free atoms' energy 2.1 eV (4% of the kick) under that with all electrons. At 56.3 eV a Mo–Mo distance fell to 1.48 Å, where these PAW files put two free atoms' energy 2.5 eV (4% of the kick) under that with all electrons. At 42.8 eV an atom ends 0.68 bonds from its own site, close to where that site would count as empty or not, so the threshold for a vacancy may rest on our choice of that limit. At 56.3 eV one of the 2 sites that count as empty has its own atom only 0.83 bonds away, so there may be one vacancy fewer. The damage at 42.8 eV lies in a narrow window, since the next stronger kick that was tried, 51.4 eV, left none.", "r²SCAN": 41.0}, {"member": "W in WS2", "note": "This direction was run again in a slightly larger cell of another shape. The first, which other directions use, repeats along the kick after only five metal atoms, and in MoS2 and WS2 kicks slid that whole endless row, which passed for damage. This is the bulk crystal, in which the next layer stops an atom that would leave a monolayer. At 46.9 eV the total energy drifted by -1.5 eV, or 3% of the kick. At 51.4 eV the interstitial went so far that it ends nearer a periodic image of its vacancy than the vacancy itself. At 46.9 eV a site of W is filled only by an atom of S that is 0.50 bonds from it, and could also be called empty, so the threshold for a vacancy may rest on our rule for an empty site.", "r²SCAN": 44.8}, {"member": "W in WSe2", "note": "This direction was run again in a slightly larger cell of another shape. The first, which other directions use, repeats along the kick after only five metal atoms, and in MoS2 and WS2 kicks slid that whole endless row, which passed for damage. This is the bulk crystal, in which the next layer stops an atom that would leave a monolayer. At 24.8 eV an atom ends 0.70 bonds from its own site, close to where that site would count as empty or not, so the threshold for a vacancy may rest on our choice of that limit. At 29.7 eV an atom ends 0.69 bonds from its own site, close to where that site would count as empty or not, so the threshold for a vacancy may rest on our choice of that limit. At 35.7 eV an atom ends 0.77 bonds from its own site, close to where that site would count as empty or not, so the threshold for a vacancy may rest on our choice of that limit. At 51.4 eV an atom ends 0.74 bonds from its own site, close to where that site would count as empty or not, so the threshold for a vacancy may rest on our choice of that limit. At 74.0 eV an atom ends 0.74 bonds from its own site, close to where that site would count as empty or not, so the threshold for a vacancy may rest on our choice of that limit.", "r²SCAN": 23.7}]}, {"quantity": "the threshold displacement energy for a vacancy and an interstitial, in eV", "methods_and_checks": ["Molecular dynamics in r²SCAN, in VASP, from rest, in cells of about 140 to 200 atoms. The damage may be among any of the crystal's elements, and not only the struck one. In crystals of this sort these thresholds haven't been checked against measurements. In oxides, the same method's least thresholds for O came out 60% and 72% under two measured ones."], "members": [{"member": "Mo in MoS2", "note": "This direction was run again in a slightly larger cell of another shape. The first, which other directions use, repeats along the kick after only five metal atoms, and in MoS2 and WS2 kicks slid that whole endless row, which passed for damage. This is the bulk crystal, in which the next layer stops an atom that would leave a monolayer. At 42.8 eV a Mo–Mo distance fell to 1.58 Å, where these PAW files put two free atoms' energy 1.4 eV (3% of the kick) under that with all electrons. At 51.4 eV a Mo–Mo distance fell to 1.51 Å, where these PAW files put two free atoms' energy 2.1 eV (4% of the kick) under that with all electrons. At 56.3 eV a Mo–Mo distance fell to 1.48 Å, where these PAW files put two free atoms' energy 2.5 eV (4% of the kick) under that with all electrons. At 42.8 eV an atom ends 0.68 bonds from its own site, close to where that site would count as empty or not, so the threshold for a vacancy may rest on our choice of that limit. At 56.3 eV one of the 2 sites that count as empty has its own atom only 0.83 bonds away, so there may be one vacancy fewer. The damage at 42.8 eV lies in a narrow window, since the next stronger kick that was tried, 51.4 eV, left none.", "r²SCAN": 53.8}, {"member": "W in WS2", "note": "This direction was run again in a slightly larger cell of another shape. The first, which other directions use, repeats along the kick after only five metal atoms, and in MoS2 and WS2 kicks slid that whole endless row, which passed for damage. This is the bulk crystal, in which the next layer stops an atom that would leave a monolayer. At 46.9 eV the total energy drifted by -1.5 eV, or 3% of the kick. At 51.4 eV the interstitial went so far that it ends nearer a periodic image of its vacancy than the vacancy itself. At 46.9 eV a site of W is filled only by an atom of S that is 0.50 bonds from it, and could also be called empty, so the threshold for a vacancy may rest on our rule for an empty site.", "r²SCAN": 49.1}, {"member": "W in WSe2", "note": "None of the kicks that were tried, up to 74.0 eV, left it. This direction was run again in a slightly larger cell of another shape. The first, which other directions use, repeats along the kick after only five metal atoms, and in MoS2 and WS2 kicks slid that whole endless row, which passed for damage. This is the bulk crystal, in which the next layer stops an atom that would leave a monolayer. At 24.8 eV an atom ends 0.70 bonds from its own site, close to where that site would count as empty or not, so the threshold for a vacancy may rest on our choice of that limit. At 29.7 eV an atom ends 0.69 bonds from its own site, close to where that site would count as empty or not, so the threshold for a vacancy may rest on our choice of that limit. At 35.7 eV an atom ends 0.77 bonds from its own site, close to where that site would count as empty or not, so the threshold for a vacancy may rest on our choice of that limit. At 51.4 eV an atom ends 0.74 bonds from its own site, close to where that site would count as empty or not, so the threshold for a vacancy may rest on our choice of that limit. At 74.0 eV an atom ends 0.74 bonds from its own site, close to where that site would count as empty or not, so the threshold for a vacancy may rest on our choice of that limit."}]}, {"quantity": "the energy stored in the relaxed damage that the weakest damaging kick leaves, in eV", "methods_and_checks": ["Single points in VASP, without spin, on the damage that r²SCAN's molecular dynamics left, relaxed in r²SCAN. The members' damage may be of different kinds. These energies haven't been checked against measurements."], "members": [{"member": "Mo in MoS2", "note": "This direction was run again in a slightly larger cell of another shape. The first, which other directions use, repeats along the kick after only five metal atoms, and in MoS2 and WS2 kicks slid that whole endless row, which passed for damage. This is the bulk crystal, in which the next layer stops an atom that would leave a monolayer. At 42.8 eV a Mo–Mo distance fell to 1.58 Å, where these PAW files put two free atoms' energy 1.4 eV (3% of the kick) under that with all electrons. At 51.4 eV a Mo–Mo distance fell to 1.51 Å, where these PAW files put two free atoms' energy 2.1 eV (4% of the kick) under that with all electrons. At 56.3 eV a Mo–Mo distance fell to 1.48 Å, where these PAW files put two free atoms' energy 2.5 eV (4% of the kick) under that with all electrons. At 42.8 eV an atom ends 0.68 bonds from its own site, close to where that site would count as empty or not, so the threshold for a vacancy may rest on our choice of that limit. At 56.3 eV one of the 2 sites that count as empty has its own atom only 0.83 bonds away, so there may be one vacancy fewer. The damage at 42.8 eV lies in a narrow window, since the next stronger kick that was tried, 51.4 eV, left none.", "r²SCAN": 11.73, "PBEsol": 11.17, "RPBE": 11.43, "HSE06": 12.0}, {"member": "W in WS2", "note": "This direction was run again in a slightly larger cell of another shape. The first, which other directions use, repeats along the kick after only five metal atoms, and in MoS2 and WS2 kicks slid that whole endless row, which passed for damage. This is the bulk crystal, in which the next layer stops an atom that would leave a monolayer. At 46.9 eV the total energy drifted by -1.5 eV, or 3% of the kick. At 51.4 eV the interstitial went so far that it ends nearer a periodic image of its vacancy than the vacancy itself. At 46.9 eV a site of W is filled only by an atom of S that is 0.50 bonds from it, and could also be called empty, so the threshold for a vacancy may rest on our rule for an empty site.", "r²SCAN": 10.11, "PBEsol": 9.69, "RPBE": 9.8, "HSE06": 10.81}, {"member": "W in WSe2", "note": "This direction was run again in a slightly larger cell of another shape. The first, which other directions use, repeats along the kick after only five metal atoms, and in MoS2 and WS2 kicks slid that whole endless row, which passed for damage. This is the bulk crystal, in which the next layer stops an atom that would leave a monolayer. At 24.8 eV an atom ends 0.70 bonds from its own site, close to where that site would count as empty or not, so the threshold for a vacancy may rest on our choice of that limit. At 29.7 eV an atom ends 0.69 bonds from its own site, close to where that site would count as empty or not, so the threshold for a vacancy may rest on our choice of that limit. At 35.7 eV an atom ends 0.77 bonds from its own site, close to where that site would count as empty or not, so the threshold for a vacancy may rest on our choice of that limit. At 51.4 eV an atom ends 0.74 bonds from its own site, close to where that site would count as empty or not, so the threshold for a vacancy may rest on our choice of that limit. At 74.0 eV an atom ends 0.74 bonds from its own site, close to where that site would count as empty or not, so the threshold for a vacancy may rest on our choice of that limit.", "r²SCAN": 7.19, "PBEsol": 6.91, "RPBE": 7.17, "HSE06": 7.49}], "agreement": {"margin": 0.2, "all methods": {"on_each_member's_sign": {"agree": 3, "disagree": 0}, "on_each_pair's_order": {"agree": 3, "disagree": 0}}, "PBEsol against r²SCAN": {"on_each_member's_sign": {"agree": 3, "disagree": 0}, "on_each_pair's_order": {"agree": 3, "disagree": 0}, "mean_difference": -0.42, "mean_absolute_difference_as_percent_of_the_mean_size": 4.3, "mean_absolute_difference_in_changes_between_members_as_percent_of_their_mean_size": 6.2}, "RPBE against r²SCAN": {"on_each_member's_sign": {"agree": 3, "disagree": 0}, "on_each_pair's_order": {"agree": 3, "disagree": 0}, "mean_difference": -0.21, "mean_absolute_difference_as_percent_of_the_mean_size": 2.2, "mean_absolute_difference_in_changes_between_members_as_percent_of_their_mean_size": 6.4}, "HSE06 against r²SCAN": {"on_each_member's_sign": {"agree": 3, "disagree": 0}, "on_each_pair's_order": {"agree": 3, "disagree": 0}, "mean_difference": 0.423, "mean_absolute_difference_as_percent_of_the_mean_size": 4.4, "mean_absolute_difference_in_changes_between_members_as_percent_of_their_mean_size": 9.5}}}]}